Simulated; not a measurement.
{"formula": "AlAs", "space_group": "P6_3mc", "property": "orbital make-up of the electronic states", "method": {"name": "r²SCAN, with Löwdin's projections of the states", "program": "our DFT code", "known_error": "In our tests on 61 crystals, our DFT code and VASP agreed within 0.05 eV on a centre and 1 point on a share nine times in ten, but another choice of orbitals often changes a share by 10 to 60% of itself, and typically moves a centre by 0.1 eV, or by 0.3 for an early metal's d and 0.7 for a metal's p."}, "notes": ["Our DFT code projects the states on free atoms' orbitals, made orthogonal by Löwdin's method, and our own script averages over energy, so counts and shares are approximate.", "A shell's centre is the mean energy of the middle 80% of its filled states, over all its element's atoms, and its marks are the means around their 10% and 90% points. Its count includes its share of the bonds, so a formally empty shell has one too.", "Energies are from the valence-band top, and states are counted down to −17 eV. A shell may have gaps between its marks, so its centre is a mean and needn't be a level. Weight in a distant band can pull a mark far out, and the centre too.", "The shares of the highest filled and the lowest empty state are means over any states that are degenerate with them. Those within 0.3 eV can differ, since a flatter band nearby can outweigh that state.", "The rest of the states lies in shells that aren't named, such as most elements' outer s, or in no orbital, as between the atoms.", "The remaining notes are on the crystal's structure and ground state.", "The gap in r²SCAN is typically 20 to 30% too narrow, by our tests."], "values": {"filled_shells": {"Al 3p": {"electrons_per_atom": 1.7, "centre_eV": null, "lower_mark_eV": null, "upper_mark_eV": -1.2}, "As 4s": {"electrons_per_atom": 1.4, "centre_eV": -10.79, "lower_mark_eV": -11.6, "upper_mark_eV": -7.6}, "As 4p": {"electrons_per_atom": 3.9, "centre_eV": -2.6, "lower_mark_eV": -5.2, "upper_mark_eV": -0.9}}, "shares_within_0.3_eV_of_the_valence_band_top_percent": {"As 4p": 88, "Al 3p": 10, "the rest": 2}, "shares_within_0.3_eV_of_the_conduction_band_bottom_percent": {"Al 3p": 41, "As 4s": 16, "As 4p": 8, "the rest": 35}, "shares_of_the_highest_filled_state_percent": {"As 4p": 92, "Al 3p": 6, "the rest": 2}, "shares_of_the_lowest_empty_state_percent": {"Al 3p": 43, "As 4s": 22, "As 4p": 4, "the rest": 31}}, "structure": {"cell": {"a": 4.007, "c": 6.586}, "sites": [["Al", "2b", "1/3", "2/3", 0], ["As", "2b", "1/3", "2/3", 0.3744]], "relaxed_in": "r²SCAN", "starting_structure": "a calculated one from the Alexandria database"}, "ground_state": {"method": "r²SCAN", "program": "our DFT code", "energy_above_hull_meV_per_atom": 6, "magnetic_order": "none"}, "notes_on_the_results": {"notes": ["Part of Al 3p lies far down, among the s bands, which pull its lower mark down to −11.0 eV, and can pull its centre too, which comes out at −4.40 eV, so neither is given as a value.", "The remaining notes are on the crystal's structure and ground state.", "The crystal lies 6 meV per atom above another structure of this formula, a measured one (COD 1540257) in space group F-43m."]}, "run_times": {"this_property": ["Our DFT code, r²SCAN single point with density of states (4 atoms, 196 k-points, 2,304-point k-mesh for the density of states): 12 s on 4 vCPUs (AMD EPYC)."]}}